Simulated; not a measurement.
{"formula": "Ca2Ir3Ge", "space_group": "R-3m", "property": "electric field gradients and quadrupole couplings", "method": {"name": "r²SCAN", "program": "dft", "known_error": "These runs use's own PAW data, which differ from the ground state's."}, "notes": ["The gradients are for atoms at rest. Vzz is the tensor's principal value of largest size. A coupling is the size of eQVzz/h, for the isotope's tabulated quadrupole moment Q (Stone, IAEA, INDC(NDS)-0833, 2021).", "Spin–orbit coupling is left out, which can move the gradients at and beside Ir. In our tests it moved some heavy elements' by next to nothing, and Bi's in Bi₂Se₃ by over half."], "caution": "Some of these results are doubtful; see the notes after them.", "structure": {"cell": {"a": 5.496, "c": 12.188}, "sites": [["Ca", "6c", 0, 0, 0.3752], ["Ir", "9d", 0.5, 0, 0.5], ["Ge", "3a", 0, 0, 0]], "relaxed_in": "r²SCAN", "starting_structure": "a calculated one from the Alexandria database"}, "values": {"sites": {"Ca": {"Vzz_1e21_V_per_m2": -0.91, "asymmetry": 0.0, "isotope": "43Ca", "quadrupole_coupling_size_MHz": 0.895, "highest_NQR_line_MHz": 0.192}, "Ir": {"Vzz_1e21_V_per_m2": -22.8, "asymmetry": 0.12, "Vzz_axis": "at 43° to its shortest bond (to Ge)", "isotope": "191Ir", "quadrupole_coupling_size_MHz": 450, "highest_NQR_line_MHz": 226}, "Ge": {"Vzz_1e21_V_per_m2": -5.44, "asymmetry": 0.0, "isotope": "73Ge", "quadrupole_coupling_size_MHz": 25.8, "highest_NQR_line_MHz": 4.3}}}, "ground_state": {"method": "r²SCAN", "program": "dft", "energy_above_hull_meV_per_atom": 53, "magnetic_order": "none"}, "notes_on_the_results": {"notes": ["Among the atoms of Ir, Vzz lies along 3 different directions.", "By Löwdin's projections in the DFT code, Ir's d orbitals hold 8.13 electrons, and dxy + dx²−y² − (dxz + dyz)/2 − dz² is +0.28, with z along the axis of Vzz. These counts move charge from anions to cations, so they compare only between sites with like neighbours, and to about 0.03 electron. A positive imbalance makes Vzz more positive, but uneven p orbitals, which aren't counted, often outweigh it.", "The gradient at Ir is less sure than the known error says.", "At Ca and Ge, a coarser mesh of k-points may change the gradient by up to a quarter, or by 0.04 × 10²¹ V/m² where it is small.", "The remaining notes are on the crystal's structure and ground state.", "Spin–orbit coupling takes the ground state's density of states at the Fermi level from 0.59 to 0.86 per eV per atom. So large a change may come from a sharp peak, and is then unreliable."]}, "run_times": {"this_property": ["r²SCAN single point with electric field gradients (6 atoms, 16×16×16 k-mesh): 83 s on 4 vCPUs (Intel Xeon).", "r²SCAN single point with electric field gradients on a coarser k-mesh as a check (6 atoms, 13×13×13 k-mesh): 24 s on 4 vCPUs (Intel Xeon).", "r²SCAN single point (6 atoms, 1,024 k-points): 20 s on 4 vCPUs (AMD EPYC).", "Together these used 8.5 vCPU-minutes."]}}